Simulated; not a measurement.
{"formula": "Co2O3", "space_group": "Pbca", "property": "band gap", "method": {"name": "HSE06, without phonons or spin–orbit coupling, but for the values that name the coupling", "program": "dft", "known_error": "In our tests on eight compounds of Cr, Fe, Co or Ni without moments, HSE06's gap was always wider than the measured one, by 0.5 to 2.3 eV, about as much as it lay above plain r²SCAN's."}, "notes": ["If this gap lies between the filled and the empty d levels of Co, HSE06 may overstate it, since in pyrite it sets such levels over 1 eV farther apart than GW does (Zhang and Jiang, 2021, Front. Chem. 9, 747972).", "HSE06's band edges were sought on its k-mesh, at points where the ground state's bands lie at or near their edges, and where its own levels pointed to a narrower gap. So a place that symmetry doesn't fix is usually taken from those bands, and is only rough.", "Coordinates of k are in the reciprocal axes of the conventional cell."], "caution": "The crystal's structure or ground state is in some doubt; see the notes after the results.", "values": {"band_gap_eV": 3.56, "gap_type": "indirect, but nearly direct", "valence_top_at": "near k = (0.4, 0.24, 0.36)", "conduction_bottom_at": "Γ", "least_direct_gap_eV": 3.58, "least_direct_gap_at": "Γ", "band_gap_with_spin_orbit_eV": 3.56}, "measured": ["Measured on Co2O3 (phase not stated): band gap 1.8 eV (approximate value)."], "structure": {"cell": {"a": 4.789, "b": 5.056, "c": 13.791}, "sites": [["Co", "8c", 0.0008, 0.1762, 0.0763], ["Co", "8c", 0.0004, 0.2462, 0.8235], ["O", "8c", 0.1425, 0.1139, 0.2027], ["O", "8c", 0.1509, 0.6617, 0.5513], ["O", "8c", 0.1966, 0.5331, 0.8764]], "relaxed_in": "r²SCAN+U (U = 2.3 eV on Co)", "starting_structure": "a guess, made by putting other elements into another crystal's structure, and relaxing or resizing it with learned potentials"}, "ground_state": {"method": "r²SCAN+U", "program": "dft", "energy_above_hull_meV_per_atom": 66, "band_gap_eV": 2.27, "magnetic_order": "none"}, "notes_on_the_results": {"notes": ["Spin–orbit coupling doesn't change the gap in r²SCAN on this structure, and so is taken not to change HSE06's.", "The remaining notes are on the crystal's structure and ground state.", "Another structure of this formula, one built by analogy with a form of Fe₂O₃, in space group R-3c, lies 22 meV per atom below the crystal."]}, "run_times": {"this_property": ["HSE06 single point with band energies (40 atoms, 36 k-points, bands at 8 k-points): 77 s on 16 vCPUs (AMD EPYC).", "r²SCAN single point (40 atoms, 32 k-points): 24 s on 4 vCPUs (AMD EPYC).", "r²SCAN single point (40 atoms, 120 k-points): 18 s on 16 vCPUs (AMD EPYC).", "r²SCAN single point with band energies, 2 runs (40 atoms, 32 k-points): 11 s (bands at 11 k-points) and 18 s (bands at 58 k-points) on 16 vCPUs (AMD EPYC).", "r²SCAN+SOC single point with band energies (40 atoms, 32 k-points, with a search for the band edges over many further k-points): 37 s on 16 vCPUs (AMD EPYC).", "Together these used 45 vCPU-minutes.", "Of these, the runs added for a hybrid functional (methods run: HSE06) used 21 vCPU-minutes.", "Of these, the runs added for a study of the band edges with spin–orbit coupling (methods run: r²SCAN, r²SCAN+SOC) used 24 vCPU-minutes.", "A calculation may also rest on runs that weren't added for it."]}}